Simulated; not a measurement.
{"formula": "BaSiF6", "space_group": "R-3m", "property": "Seebeck coefficient against doping and temperature", "of": {"carriers": "electrons"}, "method": {"name": "Boltzmann equation at a constant relaxation time, on r²SCAN's bands with spin–orbit coupling", "program": "The DFT code and BoltzTraP2 26.3.1"}, "notes": ["BoltzTraP2 interpolated the bands from 94 k-points that symmetry leaves distinct, and misses further points near the edges by about 1 meV.", "Each mass is that of one parabolic band with as many electrons and the same conductivity or Seebeck coefficient.", "The values without an axis are for grains of all orientations side by side.", "While one sign of carrier conducts, the coefficient depends on how the relaxation time changes with energy, and not on its length. The second set of values has scattering in proportion to the density of states, which in doped crystals missed measurements by more, nearly always falling short, and sometimes had the wrong sign.", "The highest power factor is sought among the dopings of 10¹⁷ to 10²¹ per cm³ that give the coefficient the carriers' own sign, and leave the Fermi level within 0.5 eV of the gap.", "Doping only moves the Fermi level in the static crystal's bands, which is crude at 10²¹ per cm³. Phonon drag and polarons are left out, and whether the crystal can be so doped or so heated isn't calculated.", "The remaining notes are on the crystal's structure and ground state.", "The gap of a halide in r²SCAN is typically 25 to 35% too narrow, by our tests."], "caution": "Some of these results are doubtful; see the notes after them.", "structure": {"cell": {"a": 7.199, "c": 6.981}, "sites": [["Ba", "3a", 0, 0, 0], ["Si", "3b", 0, 0, 0.5], ["F", "18h", 0.1099, 0.8901, 0.643]], "relaxed_in": "r²SCAN", "starting_structure": "a measured one from the Crystallography Open Database"}, "values": {"net_doping_per_cm3": [1e+18, 1e+19, 1e+20, 1e+21], "seebeck_coefficient_microvolt_per_K": {"300 K": [-405, -214, -68, null], "600 K": [-495, -299, -124, null], "900 K": [-548, -351, -167, null]}, "seebeck_coefficient_with_scattering_by_density_of_states_microvolt_per_K": {"300 K": [-356, -172, -44, null], "600 K": [-446, -253, -88, null], "900 K": [-498, -302, -123, null]}, "seebeck_coefficient_by_axis_microvolt_per_K": {"a": {"300 K": [-405, -214, -69, null], "600 K": [-495, -299, -125, null], "900 K": [-548, -351, -167, null]}, "c": {"300 K": [-405, -214, -68, null], "600 K": [-494, -299, -124, null], "900 K": [-547, -350, -166, null]}}, "conductivity_over_relaxation_time_1e18_per_ohm_m_s": {"300 K": [0.055, 0.55, 5.3, null], "600 K": [0.054, 0.54, 5.2, null], "900 K": [0.052, 0.52, 5.1, null]}, "conductivity_over_relaxation_time_by_axis_1e18_per_ohm_m_s": {"a": {"300 K": [0.056, 0.56, 5.4, null], "600 K": [0.055, 0.55, 5.3, null], "900 K": [0.053, 0.53, 5.2, null]}, "c": {"300 K": [0.053, 0.53, 5.1, null], "600 K": [0.052, 0.52, 5.0, null], "900 K": [0.05, 0.5, 4.9, null]}}, "fermi_level_above_the_conduction_band_bottom_eV": {"300 K": [-0.06, 0.01, 0.15, null], "600 K": [-0.17, -0.04, 0.13, null], "900 K": [-0.3, -0.12, 0.11, null]}, "conductivity_mass_in_electron_masses": {"300 K": [0.51, 0.51, 0.53, null], "600 K": [0.52, 0.52, 0.54, null], "900 K": [0.54, 0.54, 0.55, null]}, "seebeck_mass_in_electron_masses": {"300 K": [0.5, 0.5, 0.51, null], "600 K": [0.5, 0.51, 0.51, null], "900 K": [0.51, 0.51, 0.51, null]}, "highest_power_factor_over_relaxation_time_1e10_W_per_m_K2_s": {"300 K": 3.0, "600 K": 8.1, "900 K": 14}, "doping_at_that_power_factor_per_cm3": {"300 K": 3e+19, "600 K": 9e+19, "900 K": 2e+20}, "seebeck_coefficient_at_that_power_factor_microvolt_per_K": {"300 K": -131, "600 K": -134, "900 K": -138}, "gap_of_these_bands_eV": 8.79}, "ground_state": {"method": "r²SCAN", "program": "dft", "energy_above_hull_meV_per_atom": 0, "magnetic_order": "none"}, "notes_on_the_results": {"notes": ["The bands have a gap of 8.79 eV, against a gap of 8.79 eV without spin–orbit coupling.", "Within 0.3 eV of their bottom, the conduction bands have minima at Γ (one valley).", "A null Seebeck coefficient at one doping is where the Fermi level would lie over 0.5 eV beyond the gap, which wasn't calculated."], "on_the_method": {"known_error": "In our only tests with gaps over 1 eV in r²SCAN, on three oxides and TiCoSb, whose gaps reach 2.2 eV, it fell short of all 14 measured coefficients, typically by a third."}}, "run_times": {"this_property": ["r²SCAN+SOC single point with band energies, 2 runs (8 atoms, 100 k-points): 8 s (bands at 60 k-points) and 9 s (bands at 46 k-points) on 16 vCPUs (AMD EPYC).", "r²SCAN+SOC single point with band energies (8 atoms, 100 k-points, bands at 12 k-points): 10 s on 4 vCPUs (AMD EPYC).", "BoltzTraP2, band interpolation and Boltzmann transport (8 atoms, 8 bands, 94 irreducible k-points): 6 s on 4 vCPUs (AMD EPYC).", "BoltzTraP2, band interpolation and search for valleys (8 atoms, 8 bands, 94 irreducible k-points): 3 s on 4 vCPUs (AMD EPYC).", "Together these used 5.8 vCPU-minutes."]}}